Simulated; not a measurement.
{"formula": "SrCuF4", "space_group": "Cmc2_1", "property": "dielectric response", "method": {"name": "r²SCAN finite displacements for the vibrations and the Born charges, by forces and Berry phases, and HSE06 perturbation theory for the electronic permittivity, at 0 K, in its magnetic order and averaged over that order's domains", "program": "dft", "known_error": "In our tests of this method on magnetic insulators in which HSE06 gave a value, most of them with a U, the electronic permittivity was typically 5% from the measured one (12 crystals, whose mean errors reached 10%), and the static one typically 7% (15, many measured at room temperature, whose mean errors reached 21%)."}, "notes": ["Perturbation theory here doesn't take r²SCAN with spin, so the electronic permittivity is HSE06's, on the same structure.", "The indices and the reflectance, at normal incidence, hold well below the gap and above the vibrations, and the polarisability is by Clausius and Mossotti's relation. A single permittivity is a mean over directions, and the single index and the reflectance follow from the mean electronic permittivity. The principal indices are listed lowest first, and the birefringence is their spread.", "Tensors have x along a and y in the plane of a and b, and a Born tensor is that of the atom at its site's listed position, with a row for each direction of the field. An element's sites are numbered in the structure's order.", "The listed frequencies are harmonic, at Γ and transverse, with each degenerate set given once. Stability away from Γ wasn't calculated.", "The static permittivity is for a cell that keeps its shape, so it leaves out any part from a piezoelectric strain.", "The remaining notes are on the crystal's structure and ground state.", "r²SCAN can choose the wrong magnetic order, or give one to a crystal that really has none."], "caution": "Some of these results are doubtful; see the notes after them.", "values": {"static_permittivity": 8.23, "electronic_permittivity": 2.29, "ionic_permittivity": 5.94, "refractive_index": 1.51, "principal_refractive_indices": [1.49, 1.505, 1.548], "birefringence": 0.057, "reflectance_below_the_gap": 0.042, "electronic_polarisability_Å3_per_formula_unit": 5.88, "static_permittivity_tensor": [[6.64, 0, 0], [0, 10.1, 0], [0, 0, 7.95]], "electronic_permittivity_tensor": [[2.4, 0, 0], [0, 2.26, 0], [0, 0, 2.22]], "born_charges_e": [{"site": "Sr", "mean": 2.49, "tensor": [[2.59, 0, 0], [0, 2.42, 0.28], [0, 0.06, 2.46]]}, {"site": "Cu", "mean": 2.07, "tensor": [[2.27, 0, 0], [0, 2.13, -0.11], [0, -0.15, 1.82]]}, {"site": "F1", "mean": -1.1, "tensor": [[-1.86, 0, 0], [0, -0.63, -0.03], [0, -0.03, -0.82]]}, {"site": "F2", "mean": -1.19, "tensor": [[-0.97, 0, 0], [0, -1.45, 0.1], [0, 0.11, -1.15]]}, {"site": "F3", "mean": -1.25, "tensor": [[-1.19, 0, 0], [0, -1.19, -0.1], [0, -0.15, -1.37]]}, {"site": "F4", "mean": -1.03, "tensor": [[-0.85, 0, 0], [0, -1.29, -0.14], [0, -0.34, -0.94]]}], "infrared_active_frequencies_cm-1": [78, 85, 105, 115, 116, 136, 153, 160, 165, 193, 204, 208, 214, 230, 243, 249, 254, 266, 271, 287, 311, 348, 429, 439, 476, 517, 531], "permittivity_that_each_adds": [0.96, 0.09, 0.81, 0.14, 0.29, 0.25, 0.09, 0.01, 0.69, 0.12, 0.02, 0.08, 0.0, 0.43, 0.89, 0.52, 0.0, 0.03, 0.04, 0.04, 0.03, 0.03, 0.0, 0.11, 0.18, 0.03, 0.06], "other_optical_frequencies_cm-1": [97, 122, 198, 223, 290, 474], "highest_polar_longitudinal_frequency_cm-1": 570}, "structure": {"cell": {"a": 3.912, "b": 14.409, "c": 5.801}, "sites": [["Sr", "4a", 0, 0.1611, 0], ["Cu", "4a", 0, 0.4172, 0.0581], ["F", "4a", 0, 0.0812, 0.5852], ["F", "4a", 0, 0.3053, 0.2346], ["F", "4a", 0, 0.3242, 0.7627], ["F", "4a", 0, 0.4635, 0.4361]], "relaxed_in": "r²SCAN", "starting_structure": "a calculated one from the Open Quantum Materials Database"}, "ground_state": {"method": "r²SCAN", "program": "dft", "energy_above_hull_meV_per_atom": 42, "magnetic_order": "antiferromagnetic"}, "notes_on_the_results": {"notes": ["Of the 5.94 that the ions add to the mean permittivity, 0.96 comes from the vibration at 78 cm⁻¹ (kinetic energy 39% Sr, 38% F and 23% Cu), 0.89 from that at 243 cm⁻¹ (76% F, 13% Cu and 11% Sr) and 0.81 from that at 105 cm⁻¹ (55% F, 31% Sr and 14% Cu). The polar vibrations' mean frequency, weighted by what each adds and taken over inverse squares, is 129 cm⁻¹.", "The lowest optical vibration's kinetic energy is 39% Sr, 38% F and 23% Cu, and the highest one's 81% F and 19% Cu.", "Where the gap without exact exchange is narrow or closed, as it is here, HSE06's electronic permittivity can be far off.", "For comparison, the crystal was relaxed again and calculated wholly in PBEsol, with a U of 7 eV on Cu. Its volume there is 0.7% smaller. Its gap on the k-mesh is then 3.20 eV. That gives a mean electronic permittivity of 2.56 and a static one of 9.36, with the lowest vibration at 74 cm⁻¹. That relaxation, and any run in PBEsol with phonons or Berry phases, count in this record's times, but not in its values.", "The remaining notes are on the crystal's structure and ground state.", "The crystal's relaxation moved far from the starting structure.", "The crystal lies 42 meV per atom above another structure of this formula, a measured one (COD 1534089) in space group I4/mcm.", "Without a U, the gap in r²SCAN of a compound with moments on an open d shell can be several times too narrow."]}, "run_times": {"this_property": ["r²SCAN finite-difference Γ-point phonons with their ground state (24 atoms, 72 k-points, spin-polarised): 15 min on 16 vCPUs (Intel Xeon).", "r²SCAN single point with Berry-phase polarisation, 37 runs (24 atoms, 175 k-points, spin-polarised): 41 s to 3.0 min each on 16 vCPUs (Intel Xeon), summing to 61 min.", "HSE06 single point (24 atoms, 24 k-points, spin-polarised): 86 s on 16 vCPUs (Intel Xeon).", "HSE06 DFPT permittivity and Born charges with their ground state (24 atoms, 24 k-points, further k-points of its own for the field's response, spin-polarised): 11 min on 32 vCPUs (Intel Xeon).", "PBEsol+U single point, 4 runs (24 atoms, spin-polarised): from 11 s (18 k-points, light settings) to 32 s (36 k-points) on 4 vCPUs (Intel Xeon), summing to 76 s.", "PBEsol+U single point (24 atoms, 120 k-points, spin-polarised): 28 s on 16 vCPUs (Intel Xeon).", "PBEsol+U search for the lowest filling of the orbitals, 2 runs (24 atoms, 12 k-points, spin-polarised, light settings): 15 to 72 s each on 4 vCPUs (Intel Xeon).", "PBEsol+U relaxation (24 atoms, 36 k-points, spin-polarised, 7 steps): 26 s on 16 vCPUs (Intel Xeon).", "PBEsol+U single point with band energies, 3 runs (24 atoms, 120 k-points, spin-polarised): from 38 s (bands at 40 k-points) to 98 s (bands at 93 k-points) on 16 vCPUs (Intel Xeon), summing to 2.9 min.", "PBEsol+U DFPT Γ-point phonons, permittivity and Born charges with their ground state (24 atoms, 36 k-points, further k-points of its own for the field's response, spin-polarised): 4.7 min on 16 vCPUs (Intel Xeon).", "Together these used 29 vCPU-hours."]}}